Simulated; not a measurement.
{"material": "amorphous SiO₂/largely crystalline HfO₂ with an oxide layer of 75% Pm and 25% W", "family": "dipole layers between amorphous silica and largely crystalline hafnia", "design": {"dopant": "W", "codopant": "Pm", "share": 75}, "added_cations_1e14_per_cm2": {"Pm": 5.44, "W": 1.81}, "method": "Learned potentials made this structure. NEP89 quenched the two films, and PET-MAD relaxed them, and then, with every mass set to 25 u, melted the middle of the stack at 5000 K, held it at 3200 K for 4.5 ps, cooled it to 1400 K in 9 ps and then to 100 K, and relaxed it. r²SCAN in our DFT code at 500 eV (PAW, Γ point, dipole correction) then relaxed it for up to 12 steps, towards 0.12 eV/Å. Atoms tagged 0 stayed where the potentials put them, and those tagged 2 moved as one body. The undoped stacks' and crystalline oxides' values were calculated beforehand in our DFT code, with the same PAW files. A threshold shift is the vacuum step of a blank, which is the same stack with a layer of HfO₂, less this stack's. The learned potential is poor for open 4f shells, so it melted La in place of Pm, and only the DFT relaxation tells the two apart. There Pm is trivalent, with its 4f electrons held in the core, so their levels are left out of the gap.", "check_against_measurements": "This method missed its check: for six elements, differences between mean shifts were 0.32 V off, where 0.25 was allowed and predicting no change gives 0.44. That supports a large change's direction, and not its size. The other quantities are unchecked. No measured shift was compared for Pm. No measured shift was compared for W.", "limits": "There is no silicon channel, gate metal or fixed charge, and the layer was put at the interface by hand. The potentials have no explicit long-range electrostatics. PET-MAD's energies favour large dipoles more than r²SCAN's do, so it probably exaggerates differences between layers. The slab's free faces can set its gap. The melt's height is fixed by an assumed volume for each oxide, which the added thickness mostly repeats.", "note": "This is one small glass. Its step scatters from glass to glass by 0.6 to 1.2 V, depending on the layer, so only the mean of many is a prediction. A state's shares are as our DFT code divides it among the atoms, and another division would give other shares.", "caution": "Some of these results are doubtful; see the notes after them.", "zero_of_the_shifts": "The blank only adds HfO₂ to HfO₂, which should shift nothing, yet its vacuum step lies 0.26 ± 0.05 V from that of the stack with no layer, for an unknown cause. So the zero of these shifts is unsure by about that much, and those from the blank were mostly more negative than the measured ones.", "threshold_shift_of_all_cells_V": {"mean": -0.418, "standard_error": 0.075, "cells": 128, "mean_from_the_stack_with_no_layer": -0.153}, "r2SCAN": {"vacuum_step_hafnia_less_silica_eV": -2.776, "slab_gap_eV": 2.497, "highest_filled_state_shares": {"O": 0.95, "Si": 0.04, "Hf": 0.0, "Pm": 0.0, "W": 0.0}, "lowest_empty_state_shares": {"O": 0.41, "Si": 0.0, "Hf": 0.02, "Pm": 0.06, "W": 0.51}, "threshold_shift_V": 1.217, "largest_force_left_eV_per_angstrom": 0.557, "dopants": {"Pm": {"effective_coordination_number": 5.5, "oxygen_bond_angstrom": 2.358, "share_of_its_oxygens_on_Si": 0.4, "share_of_its_oxygens_on_Hf": 0.6}, "W": {"effective_coordination_number": 4.07, "oxygen_bond_angstrom": 1.792, "share_of_its_oxygens_on_Si": 0.44, "share_of_its_oxygens_on_Hf": 0.0}}, "Si_O_Si_bridges": 41, "oxygens_on_one_Si": 15, "O_O_bonds": 0}, "structure_from_the_learned_potentials": {"cell_angstrom": [10.5, 10.5, 30.0], "elements": "O O Si O O O O Si Si O O Si O O O Si O O Si Si Si O O Si O O O Si O O Si Si O O O O O Si Si O O O Si Si O O Si O O Si O O O O O O O O O Si O Si Si O O O O Si Si O O Si O Hf O Hf O Hf Hf O O Hf Hf O O O O Hf O O O O O O O Hf O Hf O Hf O Hf O O Hf O O Hf O O O Hf O Hf O O O O O Hf O O O Hf O O O O Hf Hf O Hf Hf Hf O O O Hf O O O O O Hf Pm O O O O O W Pm Pm O O W Pm O O O O O O O Pm Pm O", "tags": "01110100010100111001001000001100110001001010111011101010000110101111011111221112112122221122211211111212211122222222111112111212122112122221122211111111111111111111111", "positions_angstrom": [[2.293, 9.936, 7.292], [7.599, 0.707, 10.275], [0.592, 6.002, 17.307], [5.175, 6.648, 10.534], [10.026, 10.475, 7.497], [9.543, 6.04, 12.277], [7.614, 9.796, 6.188], [3.198, 8.731, 6.698], [0.568, 2.601, 8.765], [2.868, 2.243, 11.32], [9.346, 1.275, 5.4], [6.421, 7.739, 11.042], [1.461, 1.271, 8.773], [9.196, 4.045, 5.532], [5.463, 2.382, 12.047], [5.283, 5.429, 9.424], [10.022, 2.903, 14.647], [6.15, 9.936, 8.344], [1.002, 10.329, 8.191], [6.528, 3.516, 11.599], [3.392, 6.002, 7.574], [3.493, 7.612, 7.85], [6.54, 4.576, 12.818], [0.441, 7.893, 5.897], [5.853, 1.203, 6.382], [0.282, 7.858, 7.539], [1.754, 5.787, 7.64], [6.083, 5.442, 6.839], [7.829, 7.04, 10.501], [6.2, 9.253, 10.668], [0.398, 6.431, 8.349], [9.341, 2.633, 6.321], [5.991, 4.243, 10.258], [3.952, 0.434, 12.834], [2.081, 8.043, 5.625], [0.166, 2.857, 7.223], [4.703, 9.292, 6.216], [1.985, 3.62, 11.244], [6.062, 10.117, 6.727], [10.09, 9.16, 5.316], [10.266, 7.424, 17.551], [6.029, 2.026, 8.843], [0.924, 2.551, 13.835], [9.2, 10.286, 6.092], [0.7, 9.542, 9.6], [1.328, 3.686, 9.737], [0.03, 9.805, 11.035], [9.614, 5.577, 7.753], [0.712, 0.944, 14.109], [4.241, 1.478, 11.54], [9.626, 2.425, 9.514], [6.267, 6.156, 8.282], [7.107, 3.952, 16.463], [4.55, 5.86, 6.372], [4.623, 0.579, 10.308], [10.116, 6.56, 5.385], [7.469, 5.895, 6.066], [5.995, 3.833, 6.843], [8.076, 2.392, 7.3], [6.129, 0.323, 9.668], [6.329, 7.52, 12.672], [9.087, 5.544, 6.177], [8.765, 1.708, 10.646], [3.85, 4.76, 8.543], [9.636, 8.564, 11.48], [0.795, 3.246, 12.375], [2.857, 4.862, 11.71], [9.374, 7.008, 11.02], [6.465, 2.39, 7.325], [8.059, 2.902, 11.562], [0.052, 6.639, 9.908], [3.289, 3.262, 15.786], [5.252, 7.564, 19.837], [8.353, 5.682, 20.514], [4.701, 0.558, 22.675], [8.193, 1.819, 24.253], [1.54, 2.352, 19.638], [4.122, 6.42, 16.684], [2.956, 3.587, 18.97], [6.439, 2.97, 24.682], [3.074, 7.059, 21.008], [7.812, 5.607, 17.115], [9.939, 4.405, 23.151], [9.678, 1.73, 20.282], [4.7, 5.807, 22.669], [9.946, 0.529, 24.628], [1.19, 0.563, 22.67], [4.695, 7.067, 24.251], [1.079, 5.236, 18.731], [10.019, 9.812, 15.732], [9.949, 8.22, 24.68], [8.196, 8.535, 22.867], [4.698, 8.534, 22.862], [6.454, 4.927, 20.994], [1.417, 7.919, 19.456], [4.694, 1.82, 24.254], [8.302, 4.558, 18.867], [4.676, 5.788, 20.534], [6.433, 9.93, 21.117], [6.473, 8.62, 18.45], [2.282, 3.361, 17.082], [1.191, 1.82, 24.252], [2.337, 2.982, 14.477], [1.19, 3.287, 22.861], [1.192, 7.07, 24.247], [3.555, 8.153, 17.68], [2.918, 4.554, 20.89], [1.225, 6.156, 20.616], [6.45, 0.529, 24.625], [4.693, 3.281, 22.859], [2.943, 5.778, 24.613], [9.946, 9.657, 23.154], [8.189, 5.813, 22.67], [2.942, 4.4, 23.148], [8.191, 3.286, 22.863], [1.185, 5.81, 22.667], [0.633, 10.195, 18.7], [6.736, 1.631, 19.739], [8.191, 9.726, 18.986], [8.141, 0.499, 20.562], [6.522, 9.709, 16.774], [2.943, 8.217, 24.679], [4.154, 5.258, 18.581], [4.98, 0.79, 20.471], [9.94, 5.025, 16.717], [6.444, 5.778, 24.626], [1.907, 6.462, 16.489], [6.443, 8.219, 24.684], [3.406, 8.532, 19.662], [6.449, 9.653, 23.156], [8.201, 0.562, 22.672], [0.947, 0.648, 20.441], [9.816, 8.468, 19.316], [6.442, 4.404, 23.153], [2.944, 10.2, 20.837], [9.941, 2.971, 24.68], [2.943, 0.528, 24.621], [8.195, 7.067, 24.255], [2.942, 2.969, 24.678], [8.968, 1.626, 16.768], [10.033, 4.619, 21.002], [1.196, 8.537, 22.857], [9.94, 5.779, 24.623], [2.946, 9.653, 23.154], [4.477, 5.864, 13.041], [2.537, 9.259, 14.722], [9.931, 9.765, 21.03], [3.98, 4.721, 15.506], [4.395, 2.129, 16.07], [4.337, 2.272, 19.25], [2.804, 9.531, 13.023], [6.775, 8.353, 14.842], [8.654, 4.802, 13.836], [3.48, 8.071, 12.413], [8.009, 7.192, 19.057], [9.51, 0.93, 15.183], [10.05, 3.139, 18.459], [4.69, 7.262, 14.989], [8.052, 6.51, 15.286], [8.046, 0.584, 14.315], [9.901, 7.093, 20.764], [1.32, 9.772, 12.071], [9.856, 0.726, 11.394], [4.893, 9.987, 19.005], [6.281, 1.777, 17.21], [1.504, 8.976, 16.807], [6.139, 6.903, 17.233]]}, "structure_after_r2SCAN": {"cell_angstrom": [10.5, 10.5, 30.0], "elements": "O O Si O O O O Si Si O O Si O O O Si O O Si Si Si O O Si O O O Si O O Si Si O O O O O Si Si O O O Si Si O O Si O O Si O O O O O O O O O Si O Si Si O O O O Si Si O O Si O Hf O Hf O Hf Hf O O Hf Hf O O O O Hf O O O O O O O Hf O Hf O Hf O Hf O O Hf O O Hf O O O Hf O Hf O O O O O Hf O O O Hf O O O O Hf Hf O Hf Hf Hf O O O Hf O O O O O Hf Pm O O O O O W Pm Pm O O W Pm O O O O O O O Pm Pm O", "tags": "01110100010100111001001000001100110001001010111011101010000110101111011111221112112122221122211211111212211122222222111112111212122112122221122211111111111111111111111", "positions_angstrom": [[2.293, 9.936, 7.292], [7.584, 0.77, 10.284], [0.557, 6.322, 17.05], [5.232, 6.664, 10.521], [10.026, 10.475, 7.497], [9.527, 6.042, 12.26], [7.614, 9.796, 6.188], [3.198, 8.731, 6.698], [0.568, 2.601, 8.765], [2.92, 2.271, 11.313], [9.346, 1.275, 5.4], [6.476, 7.785, 10.984], [1.461, 1.271, 8.773], [9.196, 4.045, 5.532], [5.518, 2.375, 12.036], [5.283, 5.426, 9.416], [10.111, 3.302, 14.533], [6.15, 9.936, 8.344], [1.002, 10.329, 8.191], [6.53, 3.554, 11.597], [3.392, 6.002, 7.574], [3.493, 7.612, 7.85], [6.479, 4.64, 12.795], [0.441, 7.893, 5.897], [5.853, 1.203, 6.382], [0.282, 7.858, 7.539], [1.754, 5.787, 7.64], [6.083, 5.442, 6.839], [7.908, 7.157, 10.453], [6.214, 9.299, 10.656], [0.398, 6.431, 8.349], [9.341, 2.633, 6.321], [6.01, 4.246, 10.234], [4.061, 0.411, 12.802], [2.081, 8.043, 5.625], [0.166, 2.857, 7.223], [4.703, 9.292, 6.216], [2.088, 3.676, 11.14], [6.062, 10.117, 6.727], [10.09, 9.16, 5.316], [10.234, 7.746, 17.288], [6.029, 2.026, 8.843], [0.978, 2.827, 13.727], [9.2, 10.286, 6.092], [0.663, 9.55, 9.592], [1.396, 3.702, 9.655], [0.048, 9.859, 11.038], [9.614, 5.577, 7.753], [0.694, 1.254, 14.094], [4.286, 1.496, 11.517], [9.643, 2.458, 9.543], [6.267, 6.156, 8.282], [7.208, 4.258, 16.113], [4.55, 5.86, 6.372], [4.616, 0.591, 10.274], [10.116, 6.56, 5.385], [7.469, 5.895, 6.066], [5.995, 3.833, 6.843], [8.076, 2.392, 7.3], [6.131, 0.361, 9.646], [6.367, 7.557, 12.606], [9.087, 5.544, 6.177], [8.756, 1.759, 10.664], [3.85, 4.76, 8.543], [9.784, 8.563, 11.578], [0.854, 3.386, 12.228], [3.014, 4.893, 11.581], [9.432, 7.043, 11.029], [6.465, 2.39, 7.325], [8.072, 2.968, 11.585], [0.089, 6.647, 9.912], [3.392, 3.58, 15.569], [5.221, 7.971, 19.518], [8.312, 6.1, 20.242], [4.696, 0.986, 22.388], [8.188, 2.248, 23.967], [1.534, 2.745, 19.38], [4.031, 6.785, 16.416], [2.962, 3.983, 18.747], [6.434, 3.399, 24.396], [3.071, 7.502, 20.729], [7.772, 5.912, 16.891], [9.934, 4.834, 22.864], [9.684, 2.11, 20.059], [4.696, 6.236, 22.382], [9.941, 0.958, 24.341], [1.185, 0.991, 22.383], [4.69, 7.496, 23.964], [1.086, 5.594, 18.479], [9.903, 10.222, 15.644], [9.944, 8.649, 24.394], [8.192, 8.964, 22.581], [4.693, 8.963, 22.575], [6.426, 5.364, 20.737], [1.394, 8.257, 19.151], [4.689, 2.248, 23.967], [8.197, 4.914, 18.663], [4.654, 6.221, 20.253], [6.454, 10.346, 20.834], [6.462, 9.012, 18.143], [2.398, 3.699, 16.861], [1.186, 2.249, 23.966], [2.436, 3.201, 14.3], [1.185, 3.715, 22.574], [1.188, 7.499, 23.961], [3.462, 8.542, 17.356], [2.882, 5.008, 20.632], [1.236, 6.568, 20.342], [6.445, 0.958, 24.338], [4.688, 3.71, 22.572], [2.938, 6.206, 24.326], [9.941, 10.086, 22.867], [8.184, 6.242, 22.384], [2.937, 4.829, 22.862], [8.186, 3.714, 22.576], [1.18, 6.239, 22.381], [0.711, 10.523, 18.421], [6.746, 1.884, 19.213], [8.207, 10.079, 18.676], [8.136, 0.889, 20.211], [6.53, 10.037, 16.46], [2.938, 8.646, 24.392], [4.133, 5.675, 18.316], [4.978, 1.153, 20.148], [9.897, 5.316, 16.564], [6.439, 6.206, 24.34], [1.854, 6.783, 16.212], [6.438, 8.648, 24.397], [3.366, 8.94, 19.329], [6.444, 10.081, 22.87], [8.196, 0.991, 22.385], [0.958, 1.025, 20.134], [9.809, 8.833, 19.05], [6.437, 4.833, 22.866], [2.948, 10.591, 20.558], [9.936, 3.4, 24.394], [2.938, 0.957, 24.334], [8.19, 7.496, 23.968], [2.937, 3.398, 24.392], [9.278, 2.097, 16.865], [10.009, 5.006, 20.697], [1.191, 8.966, 22.57], [9.935, 6.207, 24.336], [2.942, 10.082, 22.867], [4.518, 6.01, 12.881], [2.414, 9.298, 14.551], [9.925, 10.152, 20.731], [4.002, 5.068, 15.23], [4.565, 2.533, 15.895], [4.343, 2.796, 19.303], [2.856, 9.545, 12.885], [6.673, 8.475, 14.687], [8.526, 4.926, 13.803], [3.394, 8.046, 12.215], [7.982, 7.566, 18.79], [9.552, 1.409, 15.222], [10.06, 3.672, 18.456], [4.619, 7.58, 14.724], [8.076, 6.776, 15.082], [7.908, 1.391, 14.609], [9.893, 7.479, 20.499], [1.408, 10.02, 11.982], [9.806, 0.74, 11.422], [4.848, 10.357, 18.687], [6.535, 2.022, 16.696], [1.362, 9.226, 16.547], [6.115, 7.275, 16.926]]}, "notes_on_the_results": {"known_limit": "Where our DFT code holds a lanthanide's 4f shell in the core, it uses pslibrary's PAW files with an added f projector. That projector was set by agreement with VASP, so a repeat in VASP isn't wholly independent. "}, "run_times": ["melt and quench of 2 cells with the learned potential PET-MAD, 64 runs (167 atoms): 3,200 to 5,192 s each on 4 vCPUs (AMD EPYC, Intel Xeon).", "r²SCAN relaxation in our DFT code, 128 runs (167 atoms): 168 to 844 s each on 16 vCPUs (AMD EPYC, Intel Xeon).", "HSE06 single point in our DFT code, 4 runs (167 atoms): 476 to 1,114 s each on 16 vCPUs (AMD EPYC, Intel Xeon)."]}